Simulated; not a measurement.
{"film": "amorphous ZrO₂", "gas": "NH₃", "bond": "Zr–O", "reaction": "Zr–O + NH₃ → Zr–NH₂ + H–O", "method": "Plane-wave PAW DFT in VASP 6.6.1, at Γ, in fixed periodic cells with one molecule and no spin. The learned potential PET-MAD, with D3(BJ), proposed paths from each bond's roomiest sides, chose the bonds that DFT repeats, and chose the optimiser's steps. r²SCAN+rVV10 converged every minimum and saddle on its own forces at 400 eV, and relaxed down both sides of each saddle. Vibrations, and the energies that an outcome or a doubt quotes, are also at those settings. The other energies are single points at those structures, at 600 eV and with harder PAW datasets for most non-metals, in r²SCAN+rVV10, r²SCAN, rev-vdW-DF2 and PBE0-D3(BJ), of which the last three may prefer other structures. The top and the products were also tried as a triplet and with opposed spins, in r²SCAN+rVV10.", "cells": "The film is modelled by 6 periodic cells, with no surface, which were chosen from 12 for a low energy and a wide gap. First the learned potential PET-MAD-S 1.6 quenched them from the melt at a median of about 70 K/ps, with springs to keep hot anions from pairing. r²SCAN, in an earlier build of our DFT code, then aged each by keeping whichever of over 100 local disturbances lowered it, and r²SCAN+rVV10 relaxed it to zero stress. This record uses 3 of them, with their atoms relaxed again in VASP.", "atoms_in_a_cell": {"O": 72, "Zr": 36}, "check_against_measurements": "These reactions missed our check against the literature, which is thin, and covers only H₂O and H₂ at Si–O, Ge–O, Si–Si and Si–N. With zero-point energies, r²SCAN+rVV10's lowest energies of reaction were 0.5 to 1.6 eV under four measured enthalpies, in silica, a sodium silicate and amorphous silicon, with one sign right. That mean error of 1.1 eV, or 530% of their size, misses both our first mark of 35% and the looser 0.3 eV that replaced it. Looking afterwards, we found each measured value between our lowest and typical ones, so these quickly made cells' most strained bonds are probably weaker than those that such measurements see. Only two of three measured orders were right, as H₂ came out harder to free from silicon than from its nitride. Two barriers met their mark of 25% on average, which says little: H₂'s release from silicon was 36% too high, and SiO₂'s typical barrier for H₂O matched a value that a model only extrapolates from the growth of cracks.", "known_errors": "In 14 such reactions of small molecules, all four functionals put the top too low against CCSD(T), by 0.16 to 0.23 eV on average (12 to 18%). So their agreement doesn't bound the error, and a rate may be 10³ to 10⁴ times too high at 25 °C, though tunnelling would raise the true one. Their energies of reaction were 0.03 to 0.05 eV off (4 to 8%). At 26 bonds in films, none of them a sulphide or selenide, our second DFT code agreed in r²SCAN+rVV10 to about 0.01 eV (1 to 2%). So did a 2×2×2 mesh, but for In₂O₃ and silicon's Si–Si, where it was 0.05 to 0.08 eV higher (3 to 13%). The search can miss the molecule's lowest pose near a bond, which leaves a barrier too low. The rest is by the learned potential. In a cell twice as wide, tops moved by 0.05 eV on average (3%) and products by 0.08 eV (13%), mostly down. The choice of random bonds leaves a typical value unsure by about 0.2 eV (11% of a top, and 27% of an energy of reaction), and a lowest value depends on these cells' few most strained bonds. The search is less sure in a film with a metal. In three of six such cases, twice the effort found a top or products 0.3 to 0.4 eV lower (about half the lowest values' mean size). It moved medians by up to 0.4 eV (45% of their mean size) for H₂O, and by up to 1.9 eV (160%) for HBr in Al₂O₃, so a large molecule's typical values in a dense film mean little.", "definitions": "The molecule H–Y splits across one of the film's bonds M–X, to give M–Y and X–H. Here M is Zr, X is O, and Y is the molecule's N. At a metal, Y usually ends among several cations, of which M is only one and needn't be the nearest, so a film's different bonds can give much the same products. Energies over the free gas include the strain of making room in a cell of fixed volume, which a surface would spare, and which can outweigh the bonds' own energies in a dense film or for a large molecule. The molecule reacts alone, inside the film. A second molecule, a surface, a charge or a radical can lower the barrier greatly. Other reactions, as where H goes to an atom that isn't bonded to M, weren't searched, and may be easier or end lower. These products too may lie lower once they have moved further apart. The top is the path's highest saddle, and the barrier counts from the lowest minimum found before it, which is usually the intact molecule near the bond or bound to M. Its way through the film to that minimum isn't included, and may be the slower step. The potential also proposed other forms of the molecule and of the products near the path's two ends, and the ways between those and the path weren't followed. The energy of reaction is that of the products' lowest form found. Where the film relaxed lower once the gas was taken away, energies count from that. Rates are for one bond, by harmonic transition-state theory, with no tunnelling or back reaction. Only the molecule, M, X and X's own H vibrate, none more softly than 60 cm⁻¹. A prefactor goes with the barrier as given, and so holds the zero-point term. The rate at 1 bar is the rate once there times the chance that a molecule is there, in equilibrium with an ideal gas, and free energies have each gas at 1 bar. The film needn't last at these temperatures.", "search": "The cells have 702 such bonds. The potential searched 24 at random, and 24 more whose tops or products were their cell's lowest in a quicker look at the rest. At the random ones it found a saddle at 21 and products that didn't last at 3. Those counts aren't DFT's.", "summary_eV": {"the lowest top over the free gas": {"r²SCAN+rVV10": 0.21, "r²SCAN": 0.56, "rev-vdW-DF2": 0.37, "PBE0-D3(BJ)": 0.13, "note": "Of the 6 bonds studied, the molecule splits at another bond first at 1. M and X stay bonded."}, "the barrier at the bond with the lowest top": {"r²SCAN+rVV10": 0.57, "r²SCAN": 0.58, "rev-vdW-DF2": 0.55, "PBE0-D3(BJ)": 0.64, "note": "Of the 6 bonds studied, the molecule splits at another bond first at 1. M and X stay bonded."}, "the lowest energy of reaction": {"r²SCAN+rVV10": -0.21, "r²SCAN": 0.17, "rev-vdW-DF2": -0.06, "PBE0-D3(BJ)": -0.13, "note": "M and X stay bonded."}, "a typical top over the free gas": {"r²SCAN+rVV10": 2.66, "r²SCAN": 3.01, "rev-vdW-DF2": 2.8, "PBE0-D3(BJ)": 2.52, "note": "It's over 2 bonds. Of the 3 typical bonds studied, the molecule splits at another bond first at 1. M and X stay bonded at 2 of them. A doubt at one of them: With the gas taken from the path's start, the film relaxes to a form 1.30 eV over its first, so energies over the bare film may be too high by as much, and the barrier off by as much."}, "a typical barrier": {"note": "None is given at a metal, where it would mostly measure dragging a bound molecule from another cation to a crowded bond."}, "a typical energy of reaction": {"r²SCAN+rVV10": 1.77, "r²SCAN": 2.12, "rev-vdW-DF2": 1.94, "PBE0-D3(BJ)": 1.6, "note": "It's over 3 bonds. M and X stay bonded at 3 of them. A doubt at one of them: With the gas taken from the path's start, the film relaxes to a form 1.30 eV over its first, so energies over the bare film may be too high by as much, and the barrier off by as much."}}, "methods_agree_on": {"the sign of the lowest energy of reaction": false, "the sign of a typical energy of reaction": true, "the order of the bonds' tops": true, "the order of their energies of reaction": false}, "bonds": [{"cell": 1, "atoms_M_and_X": [73, 4], "chosen_for": "being typical", "outcome": "The path has one saddle. The barrier counts from another minimum of the molecule's, which lies 0.50 eV under the path's start. The molecule rests on another atom than M, and the barrier includes its move from there, where it may split more easily. M and X stay bonded in the products.", "over_the_free_gas_and_the_bare_film_eV": {"before the top": {"r²SCAN+rVV10": 1.28, "r²SCAN": 1.59, "rev-vdW-DF2": 1.5, "PBE0-D3(BJ)": 0.91}, "top": {"r²SCAN+rVV10": 2.44, "r²SCAN": 2.8, "rev-vdW-DF2": 2.56, "PBE0-D3(BJ)": 2.37}, "products": {"r²SCAN+rVV10": 1.83, "r²SCAN": 2.17, "rev-vdW-DF2": 2.01, "PBE0-D3(BJ)": 1.64}}, "barrier_eV": {"r²SCAN+rVV10": 1.17, "r²SCAN": 1.21, "rev-vdW-DF2": 1.05, "PBE0-D3(BJ)": 1.46}, "r²SCAN+rVV10": {"zero-point_energies_to_add_eV": {"before the top": 0.17, "top": -0.01, "products": 0.11}, "top's_imaginary_wavenumber_with_the_rest_of_the_film_held_per_cm": 1233, "bare_film": {"M's_neighbours_Å": "O 2.05, O 2.08, O 2.12, O 2.15, O 2.19, O 2.30, O 2.42", "X's_neighbours_Å": "Zr 2.05, Zr 2.14, Zr 2.18", "angles_at_X_from_M_degrees": [98, 140], "distances_Å": {"M–X": 2.05}, "Bader_charges": {"M": 2.67, "X": -1.34}, "gap_at_Γ_eV": {"r²SCAN+rVV10": 4.07, "PBE0-D3(BJ)": 5.95}}, "before the top": {"distances_Å": {"M–X": 2.08, "M–Y": 2.99, "Y–H": 1.02, "X–H": 3.67}, "Bader_charges": {"M": 2.65, "X": -1.36, "Y": -1.35, "H": 0.47}, "Y's_neighbours_Å": "H 1.02, H 1.02, H 1.03, Zr 2.22", "other_bonds_changed": {"made": {"O–Zr": 5, "Zr–N(Y)": 1}, "parted": {"O–Zr(M)": 1, "O–Zr": 5}}, "gap_at_Γ_eV": {"r²SCAN+rVV10": 3.86, "PBE0-D3(BJ)": 5.71}}, "top": {"distances_Å": {"M–X": 2.15, "M–Y": 2.53, "Y–H": 1.33, "X–H": 1.23}, "Bader_charges": {"M": 2.65, "X": -1.35, "Y": -1.49, "H": 0.55}, "other_bonds_changed": {"made": {"O–Zr": 1, "Zr–N(Y)": 1}, "parted": {"O–Zr(M)": 1, "O–Zr": 1}}, "gap_at_Γ_eV": {"r²SCAN+rVV10": 3.65, "PBE0-D3(BJ)": 5.49}}, "products": {"distances_Å": {"M–X": 2.21, "M–Y": 2.39, "Y–H": 2.34, "X–H": 0.99}, "Bader_charges": {"M": 2.66, "X": -1.36, "Y": -1.45, "H": 0.62}, "Y's_neighbours_Å": "H 1.02, H 1.03, Zr 2.32, Zr 2.39", "other_bonds_changed": {"made": {"O–Zr": 1, "Zr–N(Y)": 1}, "parted": {"O–Zr(M)": 1, "O–Zr": 1}}, "gap_at_Γ_eV": {"r²SCAN+rVV10": 3.65, "PBE0-D3(BJ)": 5.49}}, "atoms_about_M_at_the_top_Å": "Zr(M) 0.00 0.00 0.00; O 1.32 0.77 -1.31; O -0.38 1.37 1.49; O -1.18 1.25 -1.24; O(X) -0.43 -2.00 -0.64; H(H) -0.19 -2.11 0.57; O 2.01 -0.48 0.83; O -2.18 -0.26 0.40; N(Y) -0.21 -1.72 1.84; H 0.54 -1.46 2.48; H -1.11 -1.59 2.33; Zr -2.64 -2.31 0.22; O 1.90 -2.41 -2.24; Zr 2.71 -2.32 1.53; O -2.91 -1.72 2.20; Zr 0.16 -3.45 -2.22; O 1.33 -3.84 1.13; O -1.82 -3.90 1.14; O 2.08 -2.25 3.47; O -2.73 -3.44 -1.59; Zr -0.42 -3.94 2.53; O -0.41 -4.86 -0.78; O -0.59 -2.77 4.53", "rates": {"25 °C": {"log10_prefactor_per_s": 15.7, "log10_rate_once_there_per_s": -4.0, "log10_rate_at_1_bar_per_s": -36.4, "its_range_over_the_methods": [-42.4, -35.1], "free_energy_of_reaction_eV": 2.41}, "400 °C": {"log10_prefactor_per_s": 14.3, "log10_rate_once_there_per_s": 5.6, "log10_rate_at_1_bar_per_s": -13.8, "its_range_over_the_methods": [-16.4, -13.2], "free_energy_of_reaction_eV": 3.06}, "900 °C": {"log10_prefactor_per_s": 13.9, "log10_rate_once_there_per_s": 8.9, "log10_rate_at_1_bar_per_s": -5.9, "its_range_over_the_methods": [-7.4, -5.6], "free_energy_of_reaction_eV": 3.89}}}, "doubts": ["Some of these results are doubtful; see the notes after them."], "notes_on_the_results": {"doubts": ["With the gas taken from the path's start, the film relaxes to a form 1.30 eV over its first, so energies over the bare film may be too high by as much, and the barrier off by as much."]}}, {"cell": 1, "atoms_M_and_X": [86, 2], "chosen_for": "being typical", "outcome": "The path has one saddle. The molecule rests on another atom than M, and the barrier includes its move from there, where it may split more easily. With the rest of the film held, the reacting atoms have no unstable vibration at the top, so their softest stands in for it, and any rate is rougher. M and X stay bonded in the products.", "over_the_free_gas_and_the_bare_film_eV": {"before the top": {"r²SCAN+rVV10": 1.87, "r²SCAN": 2.2, "rev-vdW-DF2": 2.04, "PBE0-D3(BJ)": 1.63}, "top": {"r²SCAN+rVV10": 2.88, "r²SCAN": 3.22, "rev-vdW-DF2": 3.03, "PBE0-D3(BJ)": 2.68}, "products": {"r²SCAN+rVV10": 1.71, "r²SCAN": 2.05, "rev-vdW-DF2": 1.89, "PBE0-D3(BJ)": 1.46}}, "barrier_eV": {"r²SCAN+rVV10": 1.01, "r²SCAN": 1.02, "rev-vdW-DF2": 0.99, "PBE0-D3(BJ)": 1.05}, "r²SCAN+rVV10": {"zero-point_energies_to_add_eV": {"before the top": 0.17, "top": 0.1, "products": 0.16}, "bare_film": {"M's_neighbours_Å": "O 2.02, O 2.04, O 2.12, O 2.13, O 2.16, O 2.28, O 2.32", "X's_neighbours_Å": "Zr 2.02, Zr 2.09, Zr 2.12", "angles_at_X_from_M_degrees": [107, 145], "distances_Å": {"M–X": 2.02}, "Bader_charges": {"M": 2.66, "X": -1.3}, "gap_at_Γ_eV": {"r²SCAN+rVV10": 4.07, "PBE0-D3(BJ)": 5.95}}, "before the top": {"distances_Å": {"M–X": 2.08, "M–Y": 3.01, "Y–H": 1.02, "X–H": 1.61}, "Bader_charges": {"M": 2.66, "X": -1.3, "Y": -1.48, "H": 0.48}, "Y's_neighbours_Å": "H 1.02, H 1.02, H 1.04, Zr 2.21, Zr 2.63", "other_bonds_changed": {"made": {"Zr–N(Y)": 2}}, "gap_at_Γ_eV": {"r²SCAN+rVV10": 4.0, "PBE0-D3(BJ)": 5.86}}, "top": {"distances_Å": {"M–X": 2.12, "M–Y": 2.45, "Y–H": 1.51, "X–H": 1.03}, "Bader_charges": {"M": 2.64, "X": -1.27, "Y": -1.44, "H": 0.57}, "other_bonds_changed": {"made": {"O–Zr": 1, "Zr–N(Y)": 1}}, "gap_at_Γ_eV": {"r²SCAN+rVV10": 3.9, "PBE0-D3(BJ)": 5.72}}, "products": {"distances_Å": {"M–X": 2.05, "M–Y": 2.25, "Y–H": 3.53, "X–H": 0.97}, "Bader_charges": {"M": 2.63, "X": -1.28, "Y": -1.4, "H": 0.64}, "Y's_neighbours_Å": "H 1.01, H 1.01, Zr 2.24, Zr 2.25, Zr 2.86", "other_bonds_changed": {"made": {"O–Zr": 1, "Zr–N(Y)": 1}, "parted": {"O(X)–Zr": 1, "O–Zr": 1}}, "gap_at_Γ_eV": {"r²SCAN+rVV10": 3.81, "PBE0-D3(BJ)": 5.62}}, "atoms_about_M_at_the_top_Å": "Zr(M) 0.00 0.00 0.00; O 0.29 -1.54 -1.33; O -1.91 0.13 -0.90; O(X) 1.79 0.87 -0.71; H(H) 1.16 0.89 -1.53; O -1.37 -0.81 1.42; O 0.73 0.69 1.95; O -0.43 2.19 0.31; O 1.21 -1.79 1.01; N(Y) -0.19 1.24 -2.11; H -0.61 0.56 -2.74; H 0.28 1.94 -2.68; Zr 1.58 2.97 -0.32; Zr -1.80 2.58 -1.34; O 3.58 -0.78 -0.88; O 1.48 -0.58 -3.69; O 0.33 3.83 -1.74; O -1.20 -0.41 -4.08; O 3.62 2.36 0.32; O 2.59 2.74 -2.24; O -3.05 1.67 -2.71; Zr 3.19 0.96 -3.11; Zr 0.33 0.81 -4.94; O -0.11 2.66 -4.30", "rates": {"25 °C": {"log10_prefactor_per_s": 14.0, "log10_rate_once_there_per_s": -3.1, "log10_rate_at_1_bar_per_s": -45.7, "its_range_over_the_methods": [-51.5, -42.3], "free_energy_of_reaction_eV": 2.34}, "400 °C": {"log10_prefactor_per_s": 13.6, "log10_rate_once_there_per_s": 6.0, "log10_rate_at_1_bar_per_s": -18.1, "its_range_over_the_methods": [-20.7, -16.6], "free_energy_of_reaction_eV": 3.02}, "900 °C": {"log10_prefactor_per_s": 13.5, "log10_rate_once_there_per_s": 9.1, "log10_rate_at_1_bar_per_s": -8.6, "its_range_over_the_methods": [-10.0, -7.7], "free_energy_of_reaction_eV": 3.89}}}}, {"cell": 2, "atoms_M_and_X": [94, 15], "chosen_for": "being typical", "outcome": "By DFT, the molecule splits at another bond first, so only these products are given, as DFT relaxed them from the potential's. M and X stay bonded in the products.", "over_the_free_gas_and_the_bare_film_eV": {"products": {"r²SCAN+rVV10": 1.78, "r²SCAN": 2.14, "rev-vdW-DF2": 1.93, "PBE0-D3(BJ)": 1.69}}, "r²SCAN+rVV10": {"zero-point_energies_to_add_eV": {"products": 0.12}, "bare_film": {"M's_neighbours_Å": "O 2.02, O 2.04, O 2.09, O 2.11, O 2.12, O 2.14", "X's_neighbours_Å": "Zr 1.98, Zr 2.04, Zr 2.21", "angles_at_X_from_M_degrees": [106, 142], "distances_Å": {"M–X": 2.04}, "Bader_charges": {"M": 2.65, "X": -1.31}, "gap_at_Γ_eV": {"r²SCAN+rVV10": 4.16, "PBE0-D3(BJ)": 6.01}}, "products": {"distances_Å": {"M–X": 2.26, "M–Y": 2.15, "Y–H": 3.37, "X–H": 0.97}, "Bader_charges": {"M": 2.65, "X": -1.3, "Y": -1.51, "H": 0.62}, "Y's_neighbours_Å": "H 1.02, H 1.02, Zr 2.15, Zr 2.38, Zr 2.45", "other_bonds_changed": {"made": {"Zr–N(Y)": 2}}, "gap_at_Γ_eV": {"r²SCAN+rVV10": 3.69, "PBE0-D3(BJ)": 5.52}}, "atoms_about_M_in_the_products_Å": "Zr(M) 0.00 0.00 0.00; O 1.65 -1.16 -0.07; O -0.61 -1.78 0.94; O -1.98 0.15 -0.76; N(Y) -0.75 0.56 1.94; O 0.37 0.37 -2.12; O -0.29 2.16 -0.29; O(X) 1.48 1.28 1.12; H(H) 2.05 1.73 0.48; H -1.70 0.88 2.13; H -0.22 0.63 2.80; Zr -0.36 2.96 1.67; Zr -1.76 -1.47 2.67; O 3.36 0.58 -1.27; O -3.30 -0.64 1.70; Zr 2.43 1.11 2.98; O -2.20 2.49 2.55; O 3.64 -0.23 2.16; O 0.48 2.49 3.62; O 1.00 4.23 0.86; O 1.89 3.84 -1.63; O -1.75 0.23 4.25; O 3.19 2.96 2.01", "rates": {"25 °C": {"free_energy_of_reaction_eV": 2.37}, "400 °C": {"free_energy_of_reaction_eV": 3.02}, "900 °C": {"free_energy_of_reaction_eV": 3.84}}}}, {"cell": 2, "atoms_M_and_X": [104, 65], "chosen_for": "a low top", "outcome": "The path has one saddle. The molecule rests on another atom than M, and the barrier includes its move from there, where it may split more easily. M and X stay bonded in the products.", "over_the_free_gas_and_the_bare_film_eV": {"before the top": {"r²SCAN+rVV10": -0.23, "r²SCAN": 0.12, "rev-vdW-DF2": -0.09, "PBE0-D3(BJ)": -0.25}, "top": {"r²SCAN+rVV10": 0.53, "r²SCAN": 0.9, "rev-vdW-DF2": 0.64, "PBE0-D3(BJ)": 0.6}, "products": {"r²SCAN+rVV10": 0.32, "r²SCAN": 0.68, "rev-vdW-DF2": 0.47, "PBE0-D3(BJ)": 0.33}}, "barrier_eV": {"r²SCAN+rVV10": 0.76, "r²SCAN": 0.77, "rev-vdW-DF2": 0.73, "PBE0-D3(BJ)": 0.84}, "r²SCAN+rVV10": {"zero-point_energies_to_add_eV": {"before the top": 0.13, "top": 0.0, "products": 0.11}, "top's_imaginary_wavenumber_with_the_rest_of_the_film_held_per_cm": 869, "bare_film": {"M's_neighbours_Å": "O 1.98, O 2.00, O 2.02, O 2.20, O 2.20, O 2.43", "X's_neighbours_Å": "Zr 2.02, Zr 2.14, Zr 2.15", "angles_at_X_from_M_degrees": [130, 132], "distances_Å": {"M–X": 2.02}, "Bader_charges": {"M": 2.64, "X": -1.32}, "gap_at_Γ_eV": {"r²SCAN+rVV10": 4.16, "PBE0-D3(BJ)": 6.01}}, "before the top": {"distances_Å": {"M–X": 2.05, "M–Y": 3.19, "Y–H": 1.03, "X–H": 2.0}, "Bader_charges": {"M": 2.62, "X": -1.34, "Y": -1.38, "H": 0.42}, "Y's_neighbours_Å": "H 1.03, H 1.03, H 1.05, Zr 2.35", "other_bonds_changed": {"made": {"O–Zr": 1, "Zr–N(Y)": 1}}, "gap_at_Γ_eV": {"r²SCAN+rVV10": 4.0, "PBE0-D3(BJ)": 5.86}}, "top": {"distances_Å": {"M–X": 2.24, "M–Y": 2.46, "Y–H": 1.4, "X–H": 1.17}, "Bader_charges": {"M": 2.63, "X": -1.34, "Y": -1.46, "H": 0.55}, "other_bonds_changed": {"made": {"O–Zr": 3, "Zr–N(Y)": 1}}, "gap_at_Γ_eV": {"r²SCAN+rVV10": 4.04, "PBE0-D3(BJ)": 5.89}}, "products": {"distances_Å": {"M–X": 2.31, "M–Y": 2.31, "Y–H": 1.98, "X–H": 0.98}, "Bader_charges": {"M": 2.63, "X": -1.35, "Y": -1.44, "H": 0.62}, "Y's_neighbours_Å": "H 1.02, H 1.04, Zr 2.28, Zr 2.31", "other_bonds_changed": {"made": {"O–Zr": 3, "Zr–N(Y)": 1}}, "gap_at_Γ_eV": {"r²SCAN+rVV10": 4.06, "PBE0-D3(BJ)": 5.92}}, "atoms_about_M_at_the_top_Å": "Zr(M) 0.00 0.00 0.00; O -1.44 -0.11 -1.42; O 0.76 1.63 -1.03; O -0.20 -0.65 2.06; O -1.64 1.30 0.67; H(H) 0.56 -2.09 -0.40; O(X) 1.39 -1.48 -0.95; O 0.96 1.31 1.56; N(Y) -0.59 -2.36 0.35; H -0.03 -2.87 1.06; H -0.98 -3.12 -0.21; Zr -2.03 -1.82 2.20; O 2.77 -1.57 1.66; Zr 3.52 -1.90 -0.47; Zr 1.60 -2.20 -3.05; O 3.22 -0.82 -2.57; O 0.94 -3.97 -2.26; O 2.71 -3.84 0.16; O -3.00 -3.61 1.37; O -1.43 -4.79 -0.85; O 3.43 -3.19 -2.16", "rates": {"25 °C": {"log10_prefactor_per_s": 15.0, "log10_rate_once_there_per_s": 2.2, "log10_rate_at_1_bar_per_s": -4.0, "its_range_over_the_methods": [-10.2, -4.0], "free_energy_of_reaction_eV": 0.89}, "400 °C": {"log10_prefactor_per_s": 13.9, "log10_rate_once_there_per_s": 8.2, "log10_rate_at_1_bar_per_s": 0.6, "its_range_over_the_methods": [-2.1, 0.6], "free_energy_of_reaction_eV": 1.52}, "900 °C": {"log10_prefactor_per_s": 13.6, "log10_rate_once_there_per_s": 10.3, "log10_rate_at_1_bar_per_s": 2.4, "its_range_over_the_methods": [0.8, 2.4], "free_energy_of_reaction_eV": 2.33}}}}, {"cell": 2, "atoms_M_and_X": [107, 55], "chosen_for": "low products", "outcome": "The path has one saddle. The barrier counts from another minimum of the molecule's, which lies 0.30 eV under the path's start. That minimum was found close by in another search, which may not be among these runs. The products' lowest form is 0.55 eV under the path's own end. M and X stay bonded in the products.", "over_the_free_gas_and_the_bare_film_eV": {"before the top": {"r²SCAN+rVV10": -0.23, "r²SCAN": 0.12, "rev-vdW-DF2": -0.09, "PBE0-D3(BJ)": -0.25}, "top": {"r²SCAN+rVV10": 1.61, "r²SCAN": 1.98, "rev-vdW-DF2": 1.69, "PBE0-D3(BJ)": 1.7}, "products": {"r²SCAN+rVV10": -0.21, "r²SCAN": 0.17, "rev-vdW-DF2": -0.06, "PBE0-D3(BJ)": -0.13}}, "barrier_eV": {"r²SCAN+rVV10": 1.84, "r²SCAN": 1.86, "rev-vdW-DF2": 1.78, "PBE0-D3(BJ)": 1.95}, "r²SCAN+rVV10": {"zero-point_energies_to_add_eV": {"before the top": 0.13, "top": -0.01, "products": 0.1}, "top's_imaginary_wavenumber_with_the_rest_of_the_film_held_per_cm": 1245, "bare_film": {"M's_neighbours_Å": "O 1.96, O 2.04, O 2.09, O 2.11, O 2.18, O 2.30", "X's_neighbours_Å": "Zr 2.18, Zr 2.18, Zr 2.23, Zr 2.42", "angles_at_X_from_M_degrees": [100, 103, 106], "distances_Å": {"M–X": 2.18}, "Bader_charges": {"M": 2.64, "X": -1.35}, "gap_at_Γ_eV": {"r²SCAN+rVV10": 4.16, "PBE0-D3(BJ)": 6.01}}, "before the top": {"distances_Å": {"M–X": 2.12, "M–Y": 2.35, "Y–H": 1.03, "X–H": 4.09}, "Bader_charges": {"M": 2.64, "X": -1.34, "Y": -1.38, "H": 0.42}, "Y's_neighbours_Å": "H 1.03, H 1.03, H 1.05, Zr 2.35", "other_bonds_changed": {"made": {"O–Zr": 1}}, "gap_at_Γ_eV": {"r²SCAN+rVV10": 4.0, "PBE0-D3(BJ)": 5.86}}, "top": {"distances_Å": {"M–X": 2.2, "M–Y": 2.41, "Y–H": 1.31, "X–H": 1.26}, "Bader_charges": {"M": 2.63, "X": -1.32, "Y": -1.41, "H": 0.51}, "other_bonds_changed": {"made": {"O–Zr": 2, "Zr–N(Y)": 1}, "parted": {"O(X)–Zr": 1}}, "gap_at_Γ_eV": {"r²SCAN+rVV10": 4.14, "PBE0-D3(BJ)": 6.02}}, "products": {"distances_Å": {"M–X": 2.29, "M–Y": 2.24, "Y–H": 3.43, "X–H": 1.0}, "Bader_charges": {"M": 2.65, "X": -1.38, "Y": -1.44, "H": 0.66}, "Y's_neighbours_Å": "H 1.02, H 1.03, Zr 2.23, Zr 2.24", "other_bonds_changed": {"made": {"O–Zr": 8, "Zr–N(Y)": 1}, "parted": {"O–Zr": 3, "O(X)–Zr": 1}}, "gap_at_Γ_eV": {"r²SCAN+rVV10": 3.81, "PBE0-D3(BJ)": 5.64}}, "atoms_about_M_at_the_top_Å": "Zr(M) 0.00 0.00 0.00; O -0.44 1.87 0.65; O 0.46 -0.51 1.92; H(H) -0.06 0.49 -2.03; O(X) -1.22 0.82 -1.63; O -0.99 -1.73 -0.93; O 1.85 1.17 -0.30; O -2.07 -0.27 0.97; N(Y) 1.06 -0.16 -2.16; H 1.75 -0.62 -1.54; H 0.85 -0.87 -2.86; Zr -1.94 -0.88 -2.79; Zr -1.63 3.04 -0.86; O 0.38 3.20 -1.69; Zr 2.14 1.85 -2.43; O -3.62 -0.91 -1.40; O 0.54 -2.82 -3.18; O 0.68 1.88 -3.86; O -0.69 -0.74 -4.41; O -2.11 2.94 -2.99; O 3.53 0.61 -3.32", "rates": {"25 °C": {"log10_prefactor_per_s": 15.2, "log10_rate_once_there_per_s": -16.0, "log10_rate_at_1_bar_per_s": -22.1, "its_range_over_the_methods": [-28.4, -22.1], "free_energy_of_reaction_eV": 0.35}, "400 °C": {"log10_prefactor_per_s": 14.1, "log10_rate_once_there_per_s": 0.3, "log10_rate_at_1_bar_per_s": -7.2, "its_range_over_the_methods": [-10.0, -7.2], "free_energy_of_reaction_eV": 0.99}, "900 °C": {"log10_prefactor_per_s": 13.8, "log10_rate_once_there_per_s": 5.9, "log10_rate_at_1_bar_per_s": -1.9, "its_range_over_the_methods": [-3.5, -1.9], "free_energy_of_reaction_eV": 1.81}}}}, {"cell": 3, "atoms_M_and_X": [92, 47], "chosen_for": "a low top", "outcome": "The path has one saddle. The molecule rests on another atom than M, and the barrier includes its move from there, where it may split more easily. M and X stay bonded in the products.", "over_the_free_gas_and_the_bare_film_eV": {"before the top": {"r²SCAN+rVV10": -0.36, "r²SCAN": -0.02, "rev-vdW-DF2": -0.18, "PBE0-D3(BJ)": -0.51}, "top": {"r²SCAN+rVV10": 0.21, "r²SCAN": 0.56, "rev-vdW-DF2": 0.37, "PBE0-D3(BJ)": 0.13}, "products": {"r²SCAN+rVV10": -0.08, "r²SCAN": 0.28, "rev-vdW-DF2": 0.12, "PBE0-D3(BJ)": -0.19}}, "barrier_eV": {"r²SCAN+rVV10": 0.57, "r²SCAN": 0.58, "rev-vdW-DF2": 0.55, "PBE0-D3(BJ)": 0.64}, "r²SCAN+rVV10": {"zero-point_energies_to_add_eV": {"before the top": 0.15, "top": 0.0, "products": 0.13}, "top's_imaginary_wavenumber_with_the_rest_of_the_film_held_per_cm": 812, "bare_film": {"M's_neighbours_Å": "O 2.03, O 2.11, O 2.12, O 2.24, O 2.24, O 2.31, O 2.41", "X's_neighbours_Å": "Zr 2.03, Zr 2.10, Zr 2.23", "angles_at_X_from_M_degrees": [106, 110], "distances_Å": {"M–X": 2.03}, "Bader_charges": {"M": 2.66, "X": -1.26}, "gap_at_Γ_eV": {"r²SCAN+rVV10": 3.95, "PBE0-D3(BJ)": 5.81}}, "before the top": {"distances_Å": {"M–X": 2.06, "M–Y": 3.16, "Y–H": 1.03, "X–H": 1.83}, "Bader_charges": {"M": 2.64, "X": -1.29, "Y": -1.4, "H": 0.47}, "Y's_neighbours_Å": "H 1.02, H 1.03, H 1.03, Zr 2.32", "other_bonds_changed": {"made": {"Zr–N(Y)": 1}}, "gap_at_Γ_eV": {"r²SCAN+rVV10": 3.95, "PBE0-D3(BJ)": 5.81}}, "top": {"distances_Å": {"M–X": 2.19, "M–Y": 2.57, "Y–H": 1.37, "X–H": 1.15}, "Bader_charges": {"M": 2.64, "X": -1.31, "Y": -1.41, "H": 0.57}, "other_bonds_changed": {"made": {"Zr–N(Y)": 1}}, "gap_at_Γ_eV": {"r²SCAN+rVV10": 4.0, "PBE0-D3(BJ)": 5.87}}, "products": {"distances_Å": {"M–X": 2.21, "M–Y": 2.31, "Y–H": 2.23, "X–H": 0.97}, "Bader_charges": {"M": 2.63, "X": -1.31, "Y": -1.38, "H": 0.63}, "Y's_neighbours_Å": "H 1.02, H 1.02, Zr 2.22, Zr 2.31", "other_bonds_changed": {"made": {"Zr–N(Y)": 1}}, "gap_at_Γ_eV": {"r²SCAN+rVV10": 4.01, "PBE0-D3(BJ)": 5.88}}, "atoms_about_M_at_the_top_Å": "Zr(M) 0.00 0.00 0.00; O -1.58 1.31 0.37; O -0.04 -1.11 1.78; O 0.81 1.99 -0.16; O(X) -1.78 -1.26 0.03; H(H) -1.25 -1.61 -0.93; O -0.07 0.89 -2.19; O 1.82 -1.32 -0.84; O 2.13 0.17 1.16; N(Y) -0.37 -1.60 -1.98; H 0.00 -2.55 -1.94; Zr 1.48 -0.50 -2.88; H -1.12 -1.69 -2.68; O -2.82 0.09 -2.07; Zr -3.51 0.02 0.00; Zr -1.98 -1.95 2.17; O -3.19 -0.25 2.06; O -1.89 -3.79 1.41; O -4.17 -2.06 0.55; O 1.48 -3.70 -2.53; O -1.41 -4.39 -1.71; O -1.67 -2.80 -4.15", "rates": {"25 °C": {"log10_prefactor_per_s": 15.2, "log10_rate_once_there_per_s": 5.6, "log10_rate_at_1_bar_per_s": 1.3, "its_range_over_the_methods": [-4.7, 2.7], "free_energy_of_reaction_eV": 0.52}, "400 °C": {"log10_prefactor_per_s": 14.0, "log10_rate_once_there_per_s": 9.7, "log10_rate_at_1_bar_per_s": 2.9, "its_range_over_the_methods": [0.3, 3.6], "free_energy_of_reaction_eV": 1.18}, "900 °C": {"log10_prefactor_per_s": 13.6, "log10_rate_once_there_per_s": 11.2, "log10_rate_at_1_bar_per_s": 3.7, "its_range_over_the_methods": [2.2, 4.1], "free_energy_of_reaction_eV": 2.0}}}}], "run_times": ["r²SCAN+rVV10 relaxation of the film alone, in VASP, 3 runs (108 atoms): 256 to 427 s each on 16 vCPUs (AMD EPYC, Intel Xeon).", "a search for the reaction's paths with the learned potential PET-MAD and D3(BJ), 3 runs (112 atoms): 5,112 to 5,940 s each on 8 vCPUs (AMD EPYC).", "r²SCAN+rVV10 search for the saddle and its two sides, in VASP, with the learned potential PET-MAD choosing the steps, 6 runs (112 atoms): 1,651 to 4,021 s each on 16 vCPUs (AMD EPYC, Intel Xeon).", "r²SCAN+rVV10 relaxation of the products, in VASP, with the learned potential PET-MAD choosing the steps, 6 runs (112 atoms): 267 to 427 s each on 16 vCPUs (AMD EPYC, Intel Xeon).", "single points in r²SCAN+rVV10, then rev-vdW-DF2, then r²SCAN, then PBE0-D3(BJ), in VASP, 19 runs (4 to 112 atoms): 165 to 8,502 s each on 16 vCPUs (AMD EPYC, Intel Xeon).", "r²SCAN+rVV10 vibrations of the reacting atoms, by finite differences, in VASP, 22 runs (108 to 112 atoms): 800 to 3,268 s each on 16 vCPUs (AMD EPYC, Intel Xeon).", "r²SCAN+rVV10 single points with no spin, opposed spins and as a triplet, in VASP, 11 runs (112 atoms): 558 to 1,651 s each on 16 vCPUs (AMD EPYC, Intel Xeon).", "r²SCAN+rVV10 relaxation of the film once the gas is taken out, in VASP, with the learned potential PET-MAD choosing the steps, 6 runs (108 atoms): 507 to 2,194 s each on 16 vCPUs (AMD EPYC, Intel Xeon).", "r²SCAN+rVV10 relaxation and vibrations of the free gas, in VASP (4 atoms): 650 s on 16 vCPUs (Intel Xeon)."]}